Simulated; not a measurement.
{"formula": "La5IrIn", "space_group": "P4/mmm", "property": "magnetic ground state among collinear orders", "method": {"name": "r²SCAN", "program": "dft", "known_error": "On metals with no moment on V to Ni or in an f shell in our tests, it told rightly whether a magnet has a net moment or is an antiferromagnet in 4 of 7, gave moments to 7 of 18 that have no magnetic order, and made weak magnets' moments several times too large. Its competing phases and elements may have used any of our builds. Put on one zero, their energies agreed within 0.13 meV per atom in nine of ten, but about one magnetic run in fifty ended in another state."}, "notes": ["The moments are spins alone, and a site's is that within a sphere whose radius is about 0.4 of its atom's shortest bond.", "A label such as La1 counts that element's sites, in the structure's order.", "The values with spin–orbit coupling rest on a further run, with no atom moved and the spins started along c. All the others leave it out."], "caution": "Some of these results are doubtful; see the notes after them.", "structure": {"cell": {"a": 5.106, "c": 8.38}, "sites": [["La", "1a", 0, 0, 0], ["La", "4i", 0, 0.5, 0.3013], ["Ir", "1b", 0, 0, 0.5], ["In", "1c", 0.5, 0.5, 0]], "relaxed_in": "r²SCAN", "starting_structure": "a calculated one from the Alexandria database"}, "values": {"magnetic_order": "antiferromagnetic", "kind_of_order_is_decided_in_this_method": false, "net_moment_μB_per_formula_unit": 0.0, "site_moments_μB": {"La1": [0.38, -0.38], "La2": [0.09, -0.09], "In": [0.05, -0.05]}, "with_spin_orbit": {"sizes_of_spin_moments_μB": {"La": {"from": 0.08, "to": 0.37}}}, "without_it_on_the_same_k_points": {"sizes_of_spin_moments_μB": {"La": {"from": 0.08, "to": 0.37}}}, "list_of_orders": [{"order": "parallel spins", "energy_meV_per_magnetic_atom": 0}, {"order": "the ground state's order (spins opposed in none of the La1–La1 pairs at 5.11 Å and all at 8.38 Å)", "energy_meV_per_magnetic_atom": 2.3}, {"order": "spins opposed in all of the La1–La1 pairs at 5.11 Å and all at 8.38 Å (0.2 μB on La)", "energy_meV_per_magnetic_atom": 15.1}, {"order": "no moments", "energy_meV_per_magnetic_atom": 16.2}]}, "ground_state": {"method": "r²SCAN", "program": "dft", "energy_above_hull_meV_per_atom": 65}, "notes_on_the_results": {"notes": ["By their coarse meshes of k-points, the list's energies can be several meV off.", "The magnetic order is undecided, since the lowest states are too close to rank with confidence. One of them has a net moment of 1.1 μB per formula unit, and the values are for another. Spins are parallel out to 7.22 Å, and opposed in all of the La1–La1 pairs at 8.38 Å and in all at 9.81 Å. The spins form alternating (001) layers, 8.4 Å apart. DFT often gives a metal weak moments that the real one lacks, so this one's may not be real.", "This is the lowest state found from eight collinear starts. The list's distances and energies, per magnetic atom, are from rougher runs with fewer k-points, on the structure relaxed from parallel spins. With the full k-points, and relaxed only where that promised a gain, this state lies 2.6 meV per magnetic atom below parallel spins. Relaxing this order promised next to no gain, so its structure is the one to which the parallel start relaxed. The atoms that count as magnetic here are 1/5 of the La."]}}